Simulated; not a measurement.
{"formula": "BaAlF6", "space_group": "R-3m", "property": "magnetic moments under pressure", "method": {"name": "r²SCAN, from cells of slightly less and more volume with the shape and atoms relaxed, at 0 K", "program": "dft", "known_error": "In our tests of r²SCAN on three strongly magnetic metals, the net moment's fall with pressure was within 12% of the measured one in two of them, but three times too small in YFe₂, and in 29 crystals whose d ln m/d ln V was 1 or more, another meta-GGA found no magnetic order in half, and typically differed by a factor of two in the rest."}, "notes": ["The remaining notes are on the crystal's structure and ground state.", "r²SCAN can give a metal moments that are too large, or that the real one lacks, and can choose the wrong order."], "caution": "The crystal's structure or ground state is in some doubt; see the notes after the results.", "values": {"log_moment_slope_with_log_volume": 0.07, "hydrostatic_bulk_modulus_GPa": 61.3}, "structure": {"cell": {"a": 7.244, "c": 7.151}, "sites": [["Ba", "3a", 0, 0, 0], ["Al", "3b", 0, 0, 0.5], ["F", "18h", 0.1144, 0.8856, 0.6513]], "relaxed_in": "r²SCAN", "starting_structure": "a calculated one from the Alexandria database"}, "ground_state": {"method": "r²SCAN", "program": "dft", "energy_above_hull_meV_per_atom": 81, "magnetic_order": "ferromagnetic", "kind_of_order_is_decided_in_this_method": false}, "notes_on_the_results": {"notes": ["With 2% less and more volume (steps of 0.02 in ln V), and the shape and atoms relaxed, in the same magnetic order, the pressure changes by +1.29 and −1.16 GPa, which is a bulk modulus of 61.3 GPa. Each 1% of volume changes a by 0.34% and c by 0.33%.", "The integral of the spin density's size, which is 0.14 μB per atom, changes by −0.15% when squeezed and by +0.14% when stretched, so d ln m/d ln V is 0.07. The net moment doesn't change.", "The remaining notes are on the crystal's structure and ground state.", "The magnetic order is undecided, since the lowest states are too close to rank with confidence.", "The crystal's carriers and moments are those of holes in its anions' p bands. A functional without exact exchange spreads such holes too far, and so can a hybrid on the same symmetric structure. A real crystal would probably trap them, on single anions or in bonds between two, and not be a magnetic metal."]}, "run_times": {"this_property": ["r²SCAN relaxation in a fixed cell, 5 runs (8 atoms, 10×10×10 k-mesh, spin-polarised): from 7 s (1 step) to 15 s (3 steps) on 16 vCPUs (AMD EPYC), summing to 51 s."]}}